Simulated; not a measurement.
{"formula": "C12H12N4O7", "space_group": "P2_1", "property": "electric field gradients and quadrupole couplings", "method": {"name": "r²SCAN+rVV10", "program": "dft", "known_error": "In our tests on 74 crystals, 83 quadrupole couplings of various elements lay typically 10% from the measured ones, and within 25% four times in five, though small ones can be far off."}, "notes": ["The gradients are for atoms at rest. Vzz is the tensor's principal value of largest size. A coupling is the size of eQVzz/h, for the isotope's tabulated quadrupole moment Q (Stone, IAEA, INDC(NDS)-0833, 2021). A site's number counts its element's sites in the structure's order.", "Our tests had no ²H, and no ¹⁴N in a molecule. Where water or a CH₃, NH₃ or NH₄ group turns, a measured coupling is an average, and can be far smaller.", "The remaining notes are on the crystal's structure and ground state.", "In a crystal of molecules, the gap in r²SCAN+rVV10 was typically 35 to 45% narrower than by G₀W₀ in our tests."], "caution": "Some of these results are doubtful; see the notes after them.", "structure": {"cell": {"a": 7.54, "b": 6.126, "c": 13.946, "beta": 92.6}, "sites": [["C", "2a", 0.0309, 0, 0.1874], ["C", "2a", 0.0329, 0.8957, 0.2801], ["C", "2a", 0.1109, 0.1993, 0.1722], ["C", "2a", 0.1321, 0.012, 0.3554], ["C", "2a", 0.1571, 0.9149, 0.4519], ["C", "2a", 0.1955, 0.3056, 0.249], ["C", "2a", 0.2073, 0.2125, 0.3401], ["C", "2a", 0.3652, 0.761, 0.8394], ["C", "2a", 0.3624, 0.6184, 0.6916], ["C", "2a", 0.3866, 0.8072, 0.9437], ["C", "2a", 0.3809, 0.4861, 0.6037], ["C", "2a", 0.4171, 0.5799, 0.7868], ["H", "2a", -0.0156, 0.1853, 0.5983], ["H", "2a", 0.1048, 0.2719, 0.1013], ["H", "2a", 0.2191, 0.0441, 0.7882], ["H", "2a", 0.2483, 0.9025, 0.6263], ["H", "2a", 0.2771, 0.296, 0.3989], ["H", "2a", 0.3284, 0.6766, 0.9852], ["H", "2a", 0.2516, 0.4294, 0.5757], ["H", "2a", 0.3225, 0.9599, 0.9619], ["H", "2a", 0.4402, 0.5813, 0.5472], ["H", "2a", 0.4868, 0.4374, 0.814], ["H", "2a", 0.5277, 0.8164, 0.9653], ["H", "2a", 0.4635, 0.3446, 0.62], ["O", "2a", 0.0149, 0.4648, 0.9755], ["O", "2a", 0.0403, 0.2138, 0.7033], ["O", "2a", 0.0801, 0.7256, 0.4656], ["O", "2a", 0.1661, 0.2546, 0.8856], ["O", "2a", 0.2456, 1.0046, 0.5168], ["O", "2a", 0.272, 0.593, 0.1529], ["O", "2a", 0.3634, 0.5965, 0.3025], ["N", "2a", 0.0544, 0.3987, 0.8961], ["N", "2a", 0.2847, 0.9001, 0.777], ["N", "2a", 0.2802, 0.8127, 0.6885], ["N", "2a", 0.2817, 0.5111, 0.2337]], "relaxed_in": "r²SCAN+rVV10", "starting_structure": "a measured one from the Crystallography Open Database"}, "values": {"sites": {"C1": {"Vzz_1e21_V_per_m2": 2.76, "asymmetry": 0.59}, "C2": {"Vzz_1e21_V_per_m2": 3.25, "asymmetry": 0.48}, "C3": {"Vzz_1e21_V_per_m2": 4.08, "asymmetry": 0.33}, "C4": {"Vzz_1e21_V_per_m2": 1.17, "asymmetry": 0.91}, "C5": {"Vzz_1e21_V_per_m2": 3.48, "asymmetry": 0.73}, "C6": {"Vzz_1e21_V_per_m2": 2.67, "asymmetry": 0.76}, "C7": {"Vzz_1e21_V_per_m2": 4.07, "asymmetry": 0.18}, "C8": {"Vzz_1e21_V_per_m2": -2.89, "asymmetry": 0.42}, "C9": {"Vzz_1e21_V_per_m2": -2.91, "asymmetry": 0.58}, "C10": {"Vzz_1e21_V_per_m2": 1.42, "asymmetry": 0.37}, "C11": {"Vzz_1e21_V_per_m2": 1.43, "asymmetry": 0.36}, "C12": {"Vzz_1e21_V_per_m2": 1.12, "asymmetry": 0.68}, "H1": {"Vzz_1e21_V_per_m2": 1.92, "asymmetry": 0.26, "isotope": "2H", "quadrupole_coupling_size_MHz": 0.133, "highest_NQR_line_MHz": 0.108}, "H2": {"Vzz_1e21_V_per_m2": 2.63, "asymmetry": 0.02, "isotope": "2H", "quadrupole_coupling_size_MHz": 0.182, "highest_NQR_line_MHz": 0.138}, "H3": {"Vzz_1e21_V_per_m2": 2.87, "asymmetry": 0.16, "isotope": "2H", "quadrupole_coupling_size_MHz": 0.198, "highest_NQR_line_MHz": 0.157}, "H4": {"Vzz_1e21_V_per_m2": 2.25, "asymmetry": 0.22, "isotope": "2H", "quadrupole_coupling_size_MHz": 0.155, "highest_NQR_line_MHz": 0.125}, "H5": {"Vzz_1e21_V_per_m2": 2.83, "asymmetry": 0.01, "isotope": "2H", "quadrupole_coupling_size_MHz": 0.195, "highest_NQR_line_MHz": 0.147}, "H6": {"Vzz_1e21_V_per_m2": 2.76, "asymmetry": 0.04, "isotope": "2H", "quadrupole_coupling_size_MHz": 0.19, "highest_NQR_line_MHz": 0.145}, "H7": {"Vzz_1e21_V_per_m2": 2.81, "asymmetry": 0.05, "isotope": "2H", "quadrupole_coupling_size_MHz": 0.194, "highest_NQR_line_MHz": 0.148}, "H8": {"Vzz_1e21_V_per_m2": 2.75, "asymmetry": 0.05, "isotope": "2H", "quadrupole_coupling_size_MHz": 0.19, "highest_NQR_line_MHz": 0.145}, "H9": {"Vzz_1e21_V_per_m2": 2.76, "asymmetry": 0.05, "isotope": "2H", "quadrupole_coupling_size_MHz": 0.191, "highest_NQR_line_MHz": 0.145}, "H10": {"Vzz_1e21_V_per_m2": 2.92, "asymmetry": 0.07, "isotope": "2H", "quadrupole_coupling_size_MHz": 0.202, "highest_NQR_line_MHz": 0.155}, "H11": {"Vzz_1e21_V_per_m2": 2.76, "asymmetry": 0.04, "isotope": "2H", "quadrupole_coupling_size_MHz": 0.19, "highest_NQR_line_MHz": 0.145}, "H12": {"Vzz_1e21_V_per_m2": 2.81, "asymmetry": 0.04, "isotope": "2H", "quadrupole_coupling_size_MHz": 0.194, "highest_NQR_line_MHz": 0.147}, "O1": {"Vzz_1e21_V_per_m2": -21.9, "asymmetry": 0.7, "isotope": "17O", "quadrupole_coupling_size_MHz": 13.6, "highest_NQR_line_MHz": 3.77}, "O2": {"Vzz_1e21_V_per_m2": -12.7, "asymmetry": 0.75, "isotope": "17O", "quadrupole_coupling_size_MHz": 7.88, "highest_NQR_line_MHz": 2.17}, "O3": {"Vzz_1e21_V_per_m2": 11.5, "asymmetry": 0.15, "isotope": "17O", "quadrupole_coupling_size_MHz": 7.09, "highest_NQR_line_MHz": 2.12}, "O4": {"Vzz_1e21_V_per_m2": -21.9, "asymmetry": 0.75, "isotope": "17O", "quadrupole_coupling_size_MHz": 13.6, "highest_NQR_line_MHz": 3.74}, "O5": {"Vzz_1e21_V_per_m2": -12.7, "asymmetry": 0.42, "isotope": "17O", "quadrupole_coupling_size_MHz": 7.88, "highest_NQR_line_MHz": 2.29}, "O6": {"Vzz_1e21_V_per_m2": -21.9, "asymmetry": 0.73, "isotope": "17O", "quadrupole_coupling_size_MHz": 13.6, "highest_NQR_line_MHz": 3.75}, "O7": {"Vzz_1e21_V_per_m2": -21.8, "asymmetry": 0.75, "isotope": "17O", "quadrupole_coupling_size_MHz": 13.5, "highest_NQR_line_MHz": 3.71}, "N1": {"Vzz_1e21_V_per_m2": -2.11, "asymmetry": 0.34, "Vzz_axis": "at 59° to its shortest bond (to O)", "isotope": "14N", "quadrupole_coupling_size_MHz": 1.05, "highest_NQR_line_MHz": 0.873}, "N2": {"Vzz_1e21_V_per_m2": 7.24, "asymmetry": 0.89, "Vzz_axis": "towards a neighbouring N", "isotope": "14N", "quadrupole_coupling_size_MHz": 3.58, "highest_NQR_line_MHz": 3.48}, "N3": {"Vzz_1e21_V_per_m2": 7.62, "asymmetry": 0.71, "Vzz_axis": "towards a neighbouring N", "isotope": "14N", "quadrupole_coupling_size_MHz": 3.76, "highest_NQR_line_MHz": 3.49}, "N4": {"Vzz_1e21_V_per_m2": -2.3, "asymmetry": 0.23, "Vzz_axis": "at 61° to its shortest bond (to O)", "isotope": "14N", "quadrupole_coupling_size_MHz": 1.14, "highest_NQR_line_MHz": 0.917}}}, "ground_state": {"method": "r²SCAN+rVV10", "program": "dft", "energy_above_hull_meV_per_atom": 376, "magnetic_order": "none"}, "notes_on_the_results": {"notes": ["By Löwdin's projections, N2's p orbital along the axis of Vzz holds 1.05 electrons, and the two across it 1.41 each on average; N3's p orbital along the axis of Vzz holds 1.05 electrons, and the two across it 1.41 each on average; N4's p orbital along the axis of Vzz holds 1.13 electrons, and the two across it 1.06 each on average. These counts move charge from anions to cations, so they compare only between sites with like neighbours, and to about 0.03 electron. In our tests such counts followed large changes of a gradient, but not always those of about 10%.", "Where the asymmetry is near 1, Vzz's sign and axis say little.", "The remaining notes are on the crystal's structure and ground state.", "Its volume ends 8% smaller and its cell's a ends 7% shorter than in the measured structure from which it began. The calculation leaves out thermal and zero-point expansion."]}, "run_times": {"this_property": ["r²SCAN+rVV10 single point with electric field gradients (70 atoms, 60 k-points): 26 s on 16 vCPUs (AMD EPYC).", "r²SCAN+rVV10 single point (70 atoms, 60 k-points): 93 s on 16 vCPUs (Intel Xeon).", "Together these used 32 vCPU-minutes."]}}